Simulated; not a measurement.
{"title": "First ligand exchange, on hydroxylated bixbyite In₂O₃(111), with 3.4 bridging OH per nm²: In(acac)₃ binds at O–H and loses acac as Hacac", "sort": "first ligand exchange", "process": "Steps of this sort occur in a precursor's half-cycle of atomic layer deposition. These molecules and this surface are one of many combinations that were calculated for comparison, and need not be a working process.", "equation": "O–H* + In(acac)₃ → O–In(acac)₂* + Hacac", "notation": "A star marks what is bound to the surface. acac is acetylacetonato.", "surface": "hydroxylated bixbyite In₂O₃(111), with 3.4 bridging OH per nm²", "molecules": ["In(acac)₃, tris(acetylacetonato)indium", "Hacac, acetylacetone (enol)"], "series": [{"series": "on several surfaces: In(acac)₃ binds at X–H and loses acac as Hacac", "what_changes": "the surface", "here": "hydroxylated bixbyite In₂O₃(111), with 3.4 bridging OH per nm²"}, {"series": "on hydroxylated bixbyite In₂O₃(111), with 3.4 bridging OH per nm²: InL₃ binds at O–H and loses L as HL", "what_changes": "the ligand L", "here": "acac"}, {"series": "on hydroxylated bixbyite In₂O₃(111), with 3.4 bridging OH per nm²: In(acac)₃ loses one acac after another, the first as it arrives from the gas", "what_changes": "the number of ligands already lost", "here": 0}], "method": {"slab": "The slab was cut from the bulk crystal, with 3 trilayers, of which the lowest is held. Water was split on it, at places that were sought with the learned potential PET-MAD and ranked in r²SCAN+rVV10. Its back has the same ending, which is held too. The cell has r²SCAN+rVV10's own lattice constants. For this record DFT relaxed all but the 49 held atoms of the slab's 138 (In₄₈H₁₂O₇₈), in a periodic cell of 14.32 by 14.32 Å at 120° (1.78 nm²) that is 30 Å high.", "dft": "Plane-wave PAW DFT in our DFT code, with a cutoff of 540 eV (around which the plane waves fade out), the Γ point alone, Gaussian smearing of 0.01 eV and a dipole correction. Each gas is one molecule in a box, at the same cutoff. Structures were converged on r²SCAN+rVV10's own forces, to 0.03 eV/Å unless a doubt says otherwise, by our optimiser, in which a learned potential only chooses the next point. Each energy is then a single point with a search for lower electronic states, magnetic ones included. The values in HSE06-D3(BJ), rev-vdW-DF2, RPBE and ωB97M-V are such single points on r²SCAN+rVV10's structures, and not those methods' own minima or saddles. RPBE has no dispersion term, so can put a state that dispersion binds, as it does a large adsorbed molecule, far too high.", "search": "Paths were searched with the potential PET-MAD (PET-MAD-S 1.6, learned from r²SCAN without spin), with D3(BJ) added. From 28 choices of reacting atoms it relaxed 224 poses with the bonds half made, tried to climb from 32 of them to saddles, and drove the bonds from 20 other starts, and found 18 paths, repeats included. The choices were of these sorts: at an OH bonded to two In, with that group's own hydrogen; at an OH bonded to three In, with that group's own hydrogen; at an OH bonded to three In, with the proton of a neighbour, an OH bonded to three In; at an OH bonded to three In, with the proton of a neighbour, an OH bonded to two In; at an OH bonded to two In, with the proton of a neighbour, an OH bonded to three In; at an O atom bonded to three In, with the proton of a neighbour, an OH bonded to two In; at an OH bonded to two In, with that group's own hydrogen, from a start that also touches an O atom bonded to four In; at an OH bonded to three In, with that group's own hydrogen, from a start that also touches an OH bonded to three In; and 2 more. A second learned potential made 187 further searches for saddles and relaxed 200 poses of the adsorbed gas. 5 of the lowest paths were then tried in DFT. The record gives one that runs downhill from the gas if there is one, and otherwise the lowest, preferring those without side reactions. Each saddle has a negative curvature in DFT, and was followed down on both sides. A lower path, or another reaction altogether, may exist. Any barrier between the gas and the path's start wasn't searched for in DFT.", "zero_point_terms": "They are harmonic, from the vibrations of 13 atoms at and around the reacting bonds, with all the others held. Each is for r²SCAN+rVV10's own states, and needn't suit a method whose value is between others. None is given for a value whose free molecule isn't wholly among those atoms.", "warnings": "The optimiser's points go through the program's interface for dynamics, which can warn of a trajectory's energy whenever the search jumps to an unrelated structure. A real change of electronic state at a given structure shows against its single point, and is then listed as a doubt."}, "known_errors": ["This sort of step missed our check against measurements. Against 4 measured apparent activation energies, of silanes with silica's OH and of water with Al–CH₃, with zero-point terms added, r²SCAN+rVV10 was off by 0.27 eV on average (31% of their mean size), and too low in 2. On the same structures the error was 0.26 eV (30%) in HSE06-D3(BJ), 0.28 eV (33%) in rev-vdW-DF2, 0.48 eV (56%) in RPBE. Of 5 differences over 0.3 eV between those cases, r²SCAN+rVV10 had the right sign in 3, and was off by 0.45 eV (55%) on average. One reference was measured in supercritical CO₂, and one is our slope through two measured rates. No barrier of a metal precursor, or on a nitride, was checked. As a rough test of energies, one molecule's ligand exchanges in r²SCAN+rVV10 released this share of a whole cycle's measured heat, which includes the film's condensation: 72% for Al₂O₃.", "In 97 random steps of this kind, searched with one potential, a second search with twice the tries found a path more than 0.1 eV lower, or one with no barrier, in 16, where barriers averaged 0.9 eV. Three slower ones hadn't ended, and neither search can find a mechanism that wasn't among its routes.", "On our structures, mostly of non-metals, VASP's single points repeated 133 of r²SCAN+rVV10's barriers to 0.008 eV on average (1% of their mean size), and 159 reaction energies to 0.012 eV (1%). A finer k-mesh moved such values by under 0.01 eV on average (under 1%), and by 0.17 eV at most.", "Energies are electronic ones, extrapolated to no smearing, with no zero-point, thermal or entropy terms and no spin–orbit coupling. They hold for this slab and coverage, and the slab's size wasn't varied for this case."], "doubts": ["Some of these results are doubtful; see the notes after them."], "reacting_bonds": {"site_and_mechanism": "at an OH bonded to two In, with that group's own hydrogen", "bonds_to_form": ["H138–O142", "In139–O130"], "bonds_to_break": ["O130–H138"], "bonds_free_to_break_or_stay": ["In139–O142", "In139–O146"]}, "outcome": "One saddle was found on the path. The path's largest rise is from the path's start to the products apart.", "values": [{"quantity": "barrier", "definition": "The energy of the saddle less that of the path's start.", "eV": {"r²SCAN+rVV10": 0.62, "HSE06-D3(BJ)": 0.55, "rev-vdW-DF2": 0.47, "RPBE": 0.46, "ωB97M-V": 0.59}, "agreement": "The slab's 4 methods with dispersion span 0.15 eV, or 24% of r²SCAN+rVV10's value.", "zero_point_term_to_add_eV": {"r²SCAN+rVV10": -0.01}}, {"quantity": "saddle's energy from the gas", "definition": "The energy of the saddle less that of the reactants apart. It's negative where the saddle lies below the gas's level.", "eV": {"r²SCAN+rVV10": -1.41, "HSE06-D3(BJ)": -1.52, "rev-vdW-DF2": -1.01, "RPBE": 1.75, "ωB97M-V": -1.55}, "agreement": "The slab's 4 methods with dispersion agree on the sign, and span 0.54 eV, or 38% of r²SCAN+rVV10's value. RPBE, without dispersion, has the opposite sign to r²SCAN+rVV10."}, {"quantity": "reverse barrier", "definition": "The energy of the saddle less that of the path's end.", "eV": {"r²SCAN+rVV10": 0.25, "HSE06-D3(BJ)": 0.27, "rev-vdW-DF2": 0.27, "RPBE": 0.36, "ωB97M-V": 0.17}, "agreement": "The slab's 4 methods with dispersion span 0.10 eV, or 40% of r²SCAN+rVV10's value.", "zero_point_term_to_add_eV": {"r²SCAN+rVV10": -0.01}}, {"quantity": "largest rise", "definition": "Each method's own largest rise from one state to a later one, between the reactants and the products, among the states that it calculated. In r²SCAN+rVV10 it's from the path's start to the products apart.", "eV": {"r²SCAN+rVV10": 1.63, "HSE06-D3(BJ)": 1.41, "rev-vdW-DF2": 1.15, "RPBE": 1.75, "ωB97M-V": 1.72}, "agreement": "The slab's 4 methods with dispersion span 0.57 eV, or 35% of r²SCAN+rVV10's value."}, {"quantity": "adsorption energy", "definition": "The energy of the path's start less that of the reactants apart. It's negative where the gas binds, before it reacts. Only places near the reacting sites were searched.", "eV": {"r²SCAN+rVV10": -2.03, "HSE06-D3(BJ)": -2.07, "rev-vdW-DF2": -1.48, "RPBE": 1.29, "ωB97M-V": -2.14}, "agreement": "The slab's 4 methods with dispersion agree on the sign, and span 0.66 eV, or 33% of r²SCAN+rVV10's value. RPBE, without dispersion, has the opposite sign to r²SCAN+rVV10."}, {"quantity": "reaction energy", "definition": "The energy of the products apart less that of the reactants apart. It's negative where the step releases energy. The surface after was relaxed from this path's end, and may not be in its lowest form.", "eV": {"r²SCAN+rVV10": -0.39, "HSE06-D3(BJ)": -0.66, "rev-vdW-DF2": -0.33, "RPBE": 0.93, "ωB97M-V": -0.42}, "agreement": "The slab's 4 methods with dispersion agree on the sign, and span 0.33 eV, or 85% of r²SCAN+rVV10's value. RPBE, without dispersion, has the opposite sign to r²SCAN+rVV10."}, {"quantity": "reaction energy to the lowest product found", "definition": "The same equation's energy, to the lowest product of a separate search over sites and conformers, which a learned potential proposed and DFT relaxed. No path to that product was calculated. This case's series take this value. Its route or site, before it relaxed: at an OH bonded to two In, with the proton of a neighbour, an OH bonded to three In. In it O128 is bonded to In139, In108, In105 and In115; O130 is bonded to H138, In115 and In139; In139 is bonded to O128, O170, O160, O174, O130 and O156.", "eV": {"r²SCAN+rVV10": -1.14, "HSE06-D3(BJ)": -1.38, "rev-vdW-DF2": -0.99, "RPBE": 0.29, "ωB97M-V": -1.12}, "agreement": "The slab's 4 methods with dispersion agree on the sign, and span 0.39 eV, or 34% of r²SCAN+rVV10's value. RPBE, without dispersion, has the opposite sign to r²SCAN+rVV10."}, {"quantity": "reaction energy before anything leaves", "definition": "The energy of the path's end less that of the reactants apart.", "eV": {"r²SCAN+rVV10": -1.66, "HSE06-D3(BJ)": -1.78, "rev-vdW-DF2": -1.29, "RPBE": 1.38, "ωB97M-V": -1.72}, "agreement": "The slab's 4 methods with dispersion agree on the sign, and span 0.49 eV, or 30% of r²SCAN+rVV10's value. RPBE, without dispersion, has the opposite sign to r²SCAN+rVV10."}, {"quantity": "desorption energy of what leaves", "definition": "The energy of the products apart less that of the path's end. It includes the surface's relaxation afterwards, and no barrier to it was searched for.", "eV": {"r²SCAN+rVV10": 1.26, "HSE06-D3(BJ)": 1.12, "rev-vdW-DF2": 0.95, "RPBE": -0.45, "ωB97M-V": 1.31}, "agreement": "The slab's 4 methods with dispersion agree on the sign, and span 0.36 eV, or 29% of r²SCAN+rVV10's value. RPBE, without dispersion, has the opposite sign to r²SCAN+rVV10."}], "notes": ["Where two minima follow each other on the path, the saddle between them wasn't located. They can differ in conformation or in bonding.", "No rate is given, since the barrier or the vibrations that were calculated don't support one."], "states": {"about": "All of these are r²SCAN+rVV10's, unless a key names another method. An atom's number is its place in the cell, and a bonded neighbour is any atom within about 1.3 times the sum of the covalent radii, which at a saddle can be a mere contact. Energies count from the surface before the step, with any arriving gas far away. An imaginary wavenumber is from DFT's curvature along a direction that the optimiser's model gave, so its size is a lower limit. Stiff vibrations are the harmonic ones above 1300 cm⁻¹, of the atoms around the reacting bonds alone. A slab's gap and edges are those of the whole thin slab at its k-points, surface states and underside included, so they aren't the material's own. Where a molecule has no bound empty level, its LUMO is a state of its box. The dipole is the whole cell's, and is positive where its positive end is on top.", "in_order": [{"state": "the surface before the step", "is": "a minimum", "lengths_Å": {"O130–H138": 0.96}, "stiff_vibrations_per_cm": [3832], "bonded_neighbours_Å": {"O130": "H138 0.96, In115 2.25, In109 2.29", "H138": "O130 0.96"}, "bader_charges_e": {"O130": -1.25, "H138": 0.55}, "gap_eV": {"r²SCAN+rVV10": 1.77, "HSE06-D3(BJ)": 2.74}, "band_edges_from_the_vacuum_eV": {"r²SCAN+rVV10": {"highest_filled": -5.77, "lowest_empty": -4.0}, "HSE06-D3(BJ)": {"highest_filled": -6.43, "lowest_empty": -3.69}}, "dipole_e_Å": 0.02}, {"state": "the arriving gas", "is": "a molecule of InC₁₅H₂₁O₆", "lengths_Å": {"In139–O142": 2.14, "In139–O146": 2.14}, "stiff_vibrations_per_cm": [1429, 1574], "bonded_neighbours_Å": {"In139": "O160 2.14, O170 2.14, O174 2.14, O156 2.14, O146 2.14, O142 2.14", "O142": "C141 1.27, In139 2.14", "O146": "C144 1.27, In139 2.14"}, "bader_charges_e": {"In139": 2.09, "O142": -1.23, "O146": -1.23}, "homo_lumo_gap_eV": {"r²SCAN+rVV10": 3.78, "HSE06-D3(BJ)": 4.6}}, {"state": "the path's start", "is": "a minimum", "energy_eV": -2.03, "lengths_Å": {"H138–O142": 2.1, "In139–O130": 2.16, "O130–H138": 0.97, "In139–O142": 2.27, "In139–O146": 2.15}, "stiff_vibrations_per_cm": [1410, 1551, 3649], "bonded_neighbours_Å": {"O130": "H138 0.97, In139 2.16, In115 2.37, In109 2.38", "H138": "O130 0.97", "In139": "O174 2.15, O146 2.15, O130 2.16, O160 2.21, O170 2.23, O142 2.27, O156 2.40", "O142": "C141 1.27, In139 2.27", "O146": "C144 1.28, In139 2.15"}, "bader_charges_e": {"O130": -1.23, "H138": 0.57, "In139": 2.08, "O142": -1.25, "O146": -1.23, "sum over the atoms from the gas": -0.08}, "gap_eV": {"r²SCAN+rVV10": 1.45, "HSE06-D3(BJ)": 2.19}, "dipole_e_Å": 0.12, "other_bonds_since_the_reactants": "In104–O156 formed"}, {"state": "intermediate 1", "is": "a minimum", "energy_eV": -1.8, "lengths_Å": {"H138–O142": 1.54, "In139–O130": 2.11, "O130–H138": 1.02, "In139–O142": 3.26, "In139–O146": 2.12}, "other_bonds_since_the_reactants": "In104–O156 formed"}, {"state": "the saddle", "is": "a saddle", "energy_eV": -1.41, "lengths_Å": {"H138–O142": 0.99, "In139–O130": 2.0, "O130–H138": 2.13, "In139–O142": 3.66, "In139–O146": 2.44}, "angles_deg": {"O130–H138–O142": 144, "In139–O142–H138": 26, "H138–O130–In139": 86, "O142–In139–O130": 54, "O146–In139–O130": 74}, "imaginary_wavenumber_per_cm": 58, "stiff_vibrations_per_cm": [1331, 1417, 1591, 3327], "bonded_neighbours_Å": {"O130": "In139 2.00, In115 2.17, In109 2.23", "H138": "O142 0.99", "In139": "O130 2.00, O174 2.11, O160 2.16, O156 2.17, O170 2.21, O146 2.44", "O142": "H138 0.99, C141 1.33", "O146": "C144 1.25, In139 2.44"}, "bader_charges_e": {"O130": -1.27, "H138": 0.64, "In139": 2.03, "O142": -1.2, "O146": -1.25}, "gap_eV": {"r²SCAN+rVV10": 1.78, "HSE06-D3(BJ)": 2.73}, "dipole_e_Å": 0.54}, {"state": "the path's end", "is": "a minimum", "energy_eV": -1.66, "lengths_Å": {"H138–O142": 1.0, "In139–O130": 2.02, "O130–H138": 3.91, "In139–O142": 4.36, "In139–O146": 2.3}, "stiff_vibrations_per_cm": [1336, 1505, 1557, 3004], "bonded_neighbours_Å": {"O130": "In139 2.02, In115 2.18, In109 2.21", "H138": "O142 1.00", "In139": "O130 2.02, O174 2.14, O156 2.15, O160 2.18, O170 2.18, O146 2.30", "O142": "H138 1.00, C141 1.32", "O146": "C144 1.27, In139 2.30"}, "bader_charges_e": {"O130": -1.28, "H138": 0.64, "In139": 2.04, "O142": -1.19, "O146": -1.25}, "gap_eV": {"r²SCAN+rVV10": 1.77, "HSE06-D3(BJ)": 2.69}, "dipole_e_Å": 0.4}, {"state": "the surface after the step", "is": "a minimum", "lengths_Å": {"In139–O130": 2.0}, "bonded_neighbours_Å": {"O130": "In139 2.00, In115 2.20, In109 2.22", "In139": "O130 2.00, O174 2.10, O160 2.12, O156 2.13, O170 2.18"}, "bader_charges_e": {"O130": -1.28, "In139": 1.99}, "gap_eV": {"r²SCAN+rVV10": 1.77, "HSE06-D3(BJ)": 2.65}, "band_edges_from_the_vacuum_eV": {"r²SCAN+rVV10": {"highest_filled": -5.63, "lowest_empty": -3.87}, "HSE06-D3(BJ)": {"highest_filled": -6.22, "lowest_empty": -3.57}}, "dipole_e_Å": 0.15}, {"state": "the leaving gas", "is": "a molecule of C₅H₈O₂", "lengths_Å": {"H138–O142": 1.03}, "stiff_vibrations_per_cm": [1336, 1555, 1635, 2612], "bonded_neighbours_Å": {"H138": "O142 1.03", "O142": "H138 1.03, C141 1.31", "O146": "C144 1.25"}, "bader_charges_e": {"H138": 0.64, "O142": -1.2, "O146": -1.19}, "homo_lumo_gap_eV": {"r²SCAN+rVV10": 4.08, "HSE06-D3(BJ)": 4.96}}]}, "structures": {"about": "Positions in Å of the reacting groups and the atoms that hold them, with the vacuum along +z. The slab is periodic in its plane, so two bonded atoms may be printed a cell apart. The minima and saddles are r²SCAN+rVV10's.", "the path's start": "In104 2.08 9.07 14.06; In109 0.12 12.42 14.26; In115 3.73 12.59 14.41; O130 1.89 12.07 15.81; H138 1.86 12.93 16.26; In139 2.13 10.99 17.67; C140 -0.15 14.86 18.18; C141 0.11 13.38 18.11; O142 1.31 13.01 18.29; C143 -0.97 12.51 17.87; C144 -0.91 11.12 17.98; C145 -2.18 10.33 17.86; O146 0.13 10.43 18.23; H147 0.55 15.40 17.54; H148 0.02 15.19 19.21; H149 -1.17 15.12 17.89; H150 -1.93 12.95 17.64; H151 -2.38 9.82 18.81; H152 -3.03 10.95 17.60; H153 -2.06 9.55 17.10; C154 0.19 7.27 16.94; C155 1.44 8.10 16.91; O156 1.40 9.21 16.24; C157 2.57 7.67 17.58; C158 3.78 8.41 17.57; C159 5.08 7.72 17.87; O160 3.85 9.64 17.30; H161 0.43 6.21 16.81; H162 -0.30 7.39 17.90; H163 -0.51 7.61 16.17; H164 2.57 6.69 18.03; H165 4.95 6.66 18.09; H166 5.73 7.83 16.99; H167 5.57 8.23 18.71; C168 5.27 14.10 18.38; C169 4.35 12.94 18.68; O170 3.93 12.31 17.66; C171 4.07 12.61 20.01; C172 3.29 11.53 20.45; C173 3.18 11.29 21.93; O174 2.66 10.70 19.73; H175 4.91 14.62 17.49; H176 5.35 14.79 19.22; H177 6.27 13.70 18.18; H178 4.51 13.24 20.77; H179 3.79 11.97 22.52; H180 3.46 10.26 22.15; H181 2.13 11.40 22.22", "the saddle": "In104 2.09 9.07 13.99; In109 0.21 12.39 14.31; In115 3.68 12.59 14.46; O130 1.95 12.04 15.66; H138 1.34 13.64 16.93; In139 2.10 10.96 17.33; C140 0.69 16.59 17.98; C141 0.48 15.14 17.76; O142 1.53 14.58 17.17; C143 -0.66 14.47 18.09; C144 -0.87 13.07 17.85; C145 -2.27 12.55 17.92; O146 0.07 12.30 17.56; H147 0.99 17.06 17.04; H148 1.52 16.73 18.68; H149 -0.21 17.07 18.38; H150 -1.49 15.06 18.47; H151 -2.76 12.87 18.85; H152 -2.83 13.01 17.09; H153 -2.28 11.47 17.82; C154 0.11 7.08 17.08; C155 1.27 8.03 17.11; O156 1.05 9.21 16.63; C157 2.50 7.59 17.58; C158 3.70 8.34 17.56; C159 5.00 7.64 17.80; O160 3.77 9.59 17.35; H161 0.43 6.07 16.84; H162 -0.36 7.06 18.07; H163 -0.65 7.43 16.38; H164 2.57 6.55 17.87; H165 4.88 6.57 17.93; H166 5.65 7.83 16.94; H167 5.48 8.08 18.68; C168 4.45 14.44 18.63; C169 3.60 13.21 18.78; O170 3.74 12.34 17.87; C171 2.73 13.07 19.88; C172 1.90 11.98 20.14; C173 1.08 11.97 21.40; O174 1.75 10.94 19.41; H175 4.27 14.85 17.64; H176 4.25 15.19 19.40; H177 5.50 14.15 18.70; H178 2.71 13.88 20.59; H179 1.31 12.81 22.06; H180 1.25 11.03 21.93; H181 0.03 11.99 21.12", "the path's end": "In104 2.10 9.10 14.02; In109 0.23 12.38 14.33; In115 3.66 12.57 14.51; O130 1.93 11.87 15.65; H138 1.61 15.03 17.92; In139 1.99 11.70 17.66; C140 0.12 17.86 17.83; C141 0.35 16.39 17.85; O142 1.61 16.04 17.90; C143 -0.67 15.46 17.83; C144 -0.40 14.07 17.82; C145 -1.51 13.08 17.76; O146 0.80 13.65 17.86; H147 0.91 18.33 17.24; H148 0.19 18.26 18.85; H149 -0.85 18.10 17.42; H150 -1.69 15.80 17.78; H151 -2.47 13.55 17.95; H152 -1.55 12.63 16.76; H153 -1.32 12.27 18.46; C154 -1.00 8.55 17.08; C155 0.35 9.18 17.30; O156 0.32 10.36 17.78; C157 1.50 8.42 17.04; C158 2.82 8.74 17.47; C159 3.83 7.65 17.65; O160 3.21 9.90 17.80; H161 -0.98 7.70 16.40; H162 -1.38 8.21 18.05; H163 -1.70 9.31 16.72; H164 1.34 7.39 16.72; H165 3.49 6.70 17.24; H166 4.77 7.93 17.18; H167 4.00 7.53 18.72; C168 5.06 14.80 18.18; C169 4.06 13.76 18.59; O170 3.86 12.82 17.74; C171 3.44 13.86 19.84; C172 2.51 12.96 20.37; C173 2.01 13.17 21.78; O174 2.03 11.94 19.78; H175 4.81 15.13 17.16; H176 5.09 15.65 18.86; H177 6.06 14.33 18.16; H178 3.72 14.71 20.46; H179 2.51 13.99 22.28; H180 2.14 12.25 22.35; H181 0.94 13.37 21.74"}, "notes_on_the_results": {"doubts": ["In the saddle the molecule comes within 2.9 Å of its periodic image, so the values are those of a crowded layer.", "This path's product lies 0.7 eV above the lowest that was found in r²SCAN+rVV10, so the rise to it is this path's alone, and the step's may be far lower."]}, "run_times": ["search for the step's paths with the learned potential PET-MAD and D3(BJ) (181 atoms): 12,700 s on 16 vCPUs (AMD EPYC).", "first guesses at the step's saddles with the learned potential PET-MAD and D3(BJ) (181 atoms): 1,135 s on 16 vCPUs (AMD EPYC).", "searches for saddles and their ends with a learned potential, and not DFT, 3 runs (181 atoms): 44 to 826 s each on one shared H100.", "turning groups about their bonds, with no energies: 3 s on 4 vCPUs (AMD EPYC).", "relaxations with a learned potential, and not DFT, 2 runs (166 to 181 atoms): 53 to 101 s each on one shared H100.", "checks of the proposed structures with the learned potential PET-MAD and D3(BJ), 2 runs (181 atoms): 159 to 863 s each on 8 vCPUs (AMD EPYC).", "r²SCAN+rVV10 relaxation in our DFT code, with the learned potential PET-MAD choosing the steps, 10 runs (138 to 181 atoms): 40 to 698 s each on 16 vCPUs (AMD EPYC, Intel Xeon).", "r²SCAN+rVV10 single point in our DFT code, with a search for lower electronic states, 14 runs (138 to 181 atoms): 95 to 439 s each on 16 vCPUs (AMD EPYC, Intel Xeon).", "r²SCAN+rVV10 relaxation of a molecule in our DFT code, with the learned potential PET-MAD choosing the steps (43 atoms): 58 s on 16 vCPUs (AMD EPYC).", "r²SCAN+rVV10 single point of a molecule in our DFT code, with a search for lower electronic states (43 atoms): 44 s on 16 vCPUs (AMD EPYC).", "r²SCAN+rVV10 search for saddles and their ends in our DFT code, with the learned potential PET-MAD choosing the steps, 3 runs (181 atoms): 387 to 1,898 s each on 16 vCPUs (AMD EPYC, Intel Xeon).", "search for the lowest product with the learned potential PET-MAD and D3(BJ) (181 atoms): 1,166 s on 16 vCPUs (AMD EPYC).", "r²SCAN+rVV10 relaxation of a molecule in our DFT code, with the learned potential PET-MAD choosing the steps, 2 runs (15 atoms): 31 to 34 s each on 8 vCPUs (AMD EPYC).", "r²SCAN+rVV10 single point of a molecule in our DFT code, with a search for lower electronic states, 2 runs (15 atoms): 70 to 124 s each on 8 vCPUs (Intel Xeon).", "rev-vdW-DF2 single point in our DFT code, with a search for lower electronic states, 2 runs (138 to 166 atoms): 73 to 168 s each on 16 vCPUs (AMD EPYC).", "RPBE single point in our DFT code, with a search for lower electronic states, 2 runs (138 to 166 atoms): 128 to 191 s each on 16 vCPUs (Intel Xeon).", "HSE06-D3(BJ) single point in our DFT code, with a search for lower electronic states (166 atoms): 977 s on 16 vCPUs (Intel Xeon).", "ωB97M-V single point in our DFT code, with a search for lower electronic states, 2 runs (138 to 166 atoms): 1,137 to 2,051 s each on 16 vCPUs (AMD EPYC, Intel Xeon).", "rev-vdW-DF2 single point of a molecule in our DFT code, with a search for lower electronic states (43 atoms): 54 s on 16 vCPUs (Intel Xeon).", "RPBE single point of a molecule in our DFT code, with a search for lower electronic states (43 atoms): 48 s on 16 vCPUs (Intel Xeon).", "HSE06-D3(BJ) single point of a molecule in our DFT code, with a search for lower electronic states (43 atoms): 149 s on 16 vCPUs (Intel Xeon).", "ωB97M-V single point of a molecule in our DFT code, with a search for lower electronic states (43 atoms): 689 s on 16 vCPUs (Intel Xeon).", "rev-vdW-DF2 single point of a molecule in our DFT code, with a search for lower electronic states (15 atoms): 118 s on 8 vCPUs (Intel Xeon).", "RPBE single point of a molecule in our DFT code, with a search for lower electronic states (15 atoms): 26 s on 8 vCPUs (Intel Xeon).", "HSE06-D3(BJ) single point of a molecule in our DFT code, with a search for lower electronic states (15 atoms): 91 s on 8 vCPUs (Intel Xeon).", "ωB97M-V single point of a molecule in our DFT code, with a search for lower electronic states (15 atoms): 289 s on 8 vCPUs (Intel Xeon).", "HSE06-D3(BJ) single point in our DFT code, with a search for lower electronic states (138 atoms): 16 s on one H200.", "rev-vdW-DF2 single points on 4 structures in our DFT code, with a search for lower electronic states (181 atoms): 1,231 s on 16 vCPUs (Intel Xeon).", "RPBE single points on 4 structures in our DFT code, with a search for lower electronic states (181 atoms): 811 s on 16 vCPUs (Intel Xeon).", "HSE06-D3(BJ) single points on 4 structures in our DFT code, with a search for lower electronic states (181 atoms): 1,804 s on 16 vCPUs (AMD EPYC).", "ωB97M-V single points on 4 structures in our DFT code, with a search for lower electronic states (181 atoms): 8,274 s on 16 vCPUs (AMD EPYC).", "r²SCAN+rVV10 force constants by finite differences in our DFT code, 6 runs (43 to 181 atoms): 266 to 3,743 s each on 16 vCPUs (AMD EPYC, Intel Xeon, Intel Xeon 6975P-C).", "r²SCAN+rVV10 force constants by finite differences in our DFT code (15 atoms): 430 s on 8 vCPUs (Intel Xeon)."]}